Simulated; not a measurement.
{"formula": "Rb2HgTeS", "space_group": "P2_1/m", "property": "band gap", "method": {"name": "HSE06, without phonons or spin–orbit coupling, but for the values that name the coupling", "program": "dft", "known_error": "In our tests on 150 semiconductors to which it gave 1 to 4 eV, HSE06 missed the measured gap by 0.3 eV on average, and was up to about 1 eV too narrow in ionic ones."}, "notes": ["The change that spin–orbit coupling makes to the gap is from HSE06 made self-consistent with it."], "values": {"band_gap_eV": 1.74, "gap_type": "direct", "valence_top_at": "Γ", "conduction_bottom_at": "Γ", "least_direct_gap_eV": 1.74, "band_gap_with_spin_orbit_eV": 1.71, "least_direct_gap_with_spin_orbit_eV": 1.71}, "structure": {"cell": {"a": 8.22, "b": 4.623, "c": 10.373, "beta": 106.4}, "sites": [["Rb", "2e", 0.1783, 0.25, 0.3945], ["Rb", "2e", 0.2188, 0.25, 0.9672], ["Hg", "2e", 0.5173, 0.25, 0.7405], ["Te", "2e", 0.6885, 0.25, 0.3028], ["S", "2e", 0.8211, 0.25, 0.8213]], "relaxed_in": "r²SCAN+rVV10", "starting_structure": "a calculated one from the Alexandria database"}, "ground_state": {"method": "r²SCAN+rVV10", "program": "dft", "energy_above_hull_meV_per_atom": 25, "band_gap_eV": 1.22, "band_gap_with_spin_orbit_eV": 1.2, "magnetic_order": "none"}, "run_times": {"this_property": ["HSE06 single point with band energies (10 atoms, 50 k-points, bands at 3 k-points): 17 s on 32 vCPUs (AMD EPYC).", "HSE06 single point (10 atoms, 12 k-points): 11 s on 16 vCPUs (AMD EPYC).", "HSE06+SOC single point (10 atoms, 12 k-points): 34 s on 16 vCPUs (Intel Xeon).", "Together these used 21 vCPU-minutes."]}}